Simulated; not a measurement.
{"formula": "Mg5Ni3", "space_group": "C2/c", "property": "orbital make-up of the electronic states", "method": {"name": "r²SCAN, with Löwdin's projections of the states", "program": "our DFT code", "known_error": "In our tests on 61 crystals, our DFT code and VASP agreed within 0.05 eV on a centre and 1 point on a share nine times in ten, but another choice of orbitals often changes a share by 10 to 60% of itself, and typically moves a centre by 0.1 eV, or by 0.3 for an early metal's d and 0.7 for a metal's p."}, "notes": ["Our DFT code projects the states on free atoms' orbitals, made orthogonal by Löwdin's method, and our own script averages over energy, so counts and shares are approximate.", "A shell's centre is the mean energy of the middle 80% of its filled states, over all its element's atoms, and its marks are the means around their 10% and 90% points. Its count includes its share of the bonds, so a formally empty shell has one too.", "Energies are from the Fermi level, and states are counted down to −12 eV. A shell may have gaps between its marks, so its centre is a mean and needn't be a level. Weight in a distant band can pull a mark far out, and the centre too.", "Densities of states are of both spins, and are converged to about 5%, except beside narrow peaks and in dips. Those at the Fermi level are averaged over about 0.1 eV, so beside a steep edge they take in its tail."], "caution": "Some of these results are doubtful; see the notes after them.", "values": {"filled_shells": {"Ni 3d": {"electrons_per_atom": 9.2, "centre_eV": -1.4, "lower_mark_eV": -2.3, "upper_mark_eV": -0.8}}, "states_at_the_fermi_level_per_eV_per_atom": 0.42, "mean_states_per_eV_per_atom_in_ranges_from_the_fermi_level": {"−1.5 to 0 eV": 1.53, "−0.3 to 0 eV": 0.46, "0 to 0.3 eV": 0.39, "0 to 1.5 eV": 0.34}, "shares_at_the_fermi_level_percent": {"Ni 3d": 38, "the rest": 62}, "states_at_the_fermi_level_per_eV_per_atom_of_its_element": {"Ni 3d": 0.42}}, "structure": {"cell": {"a": 10.813, "b": 9.89, "c": 5.277, "beta": 114.79}, "sites": [["Mg", "4e", 0, 0.0165, 0.25], ["Mg", "8f", 0.0809, 0.2868, 0.5623], ["Mg", "8f", 0.2171, 0.4326, 0.2138], ["Ni", "4e", 0, 0.5053, 0.25], ["Ni", "8f", 0.1653, 0.1778, 0.0782]], "relaxed_in": "r²SCAN", "starting_structure": "a calculated one from the Alexandria database"}, "ground_state": {"method": "r²SCAN", "program": "our DFT code", "energy_above_hull_meV_per_atom": 94, "magnetic_order": "none"}, "notes_on_the_results": {"notes": ["Within 1.5 eV of the Fermi level the density of states, per eV and atom and averaged over about 0.1 eV, is highest (3.60) at −1.05 eV. It stays above half of that from −1.33 to −0.83 eV. Within 1.5 eV of the Fermi level it is lowest (0.27) at +1.20 eV.", "The rest of the states lies in shells that aren't named, such as most elements' outer s, or in no orbital, as between the atoms. At the Fermi level it is so large that the named shells are a poor description. Most metals' empty p shells aren't projected on, so their neighbours' counts and shares take in part of that weight."]}, "run_times": {"this_property": ["Our DFT code, r²SCAN single point with density of states (16 atoms, 200 k-points, 1,400-point k-mesh for the density of states): 90 s on 16 vCPUs (Intel Xeon)."]}}